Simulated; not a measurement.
{"formula": "CuScO2", "space_group": "P6_3/mmc", "property": "core-level shift in X-ray photoemission", "of": {"line": "Cu 2p", "reference": "copper, in space group 225"}, "method": {"name": "r²SCAN without spin–orbit coupling, with a core electron taken out of one atom in a supercell of 72 atoms, and the valence electrons relaxed (ΔSCF). Our own script subtracts the reference crystal's result", "program": "VASP 6.6.1, with our DFT code and pydefect 0.10.1 for a charged supercell's images", "known_error": "In our tests on 16 lines of oxides with a gap, 11 shifts were 0.4 to 1.5 eV above the measured ones, by 1.1 on average, and the others, which were Ti's and those of the narrow-gap Bi₂O₂Se, were up to 0.8 below them."}, "notes": ["The hole leaves the supercell charged. The screening part includes a correction of +0.37 eV for its periodic images, with the electrons' permittivity of 4.9 to 5.8 that our DFT code gives in r²SCAN.", "Counted from the valence band's top, as the known error's measurements of such crystals are too, a shift tells as much of that top as of the atom's charge. Counted from the Fermi level, as most spectra are, the line would lie higher by up to that top's real distance from the conduction band. The top is r²SCAN's, whose error differs between kinds of state, so a small shift between two crystals with unlike tops may be the functional's.", "A positive shift is a higher binding energy than the reference's. The initial-state part is from the level's depth in the ground state, and the screening part is positive where the hole is screened less well than in the reference. Satellites, vibrations and surfaces are left out.", "The level's depth is from the crystal's own cell, and the screening part from two runs of the supercell with the same settings, with the hole and without. There the hole's atom is a species of its own, and the others may have softer PAW files.", "The reference was calculated at its measured structure.", "The remaining notes are on the crystal's structure and ground state.", "r²SCAN binds monovalent Cu in oxides too weakly against divalent Cu and the metal, by about 0.1 eV for each Cu atom in our test against measurement. So it makes Cu₂O unstable against CuO and Cu, though the real one is stable.", "r²SCAN puts Cu's and Ag's filled d levels too high, so such a compound's gap is typically 0.8 to 1.5 eV too narrow, and can close."], "values": {"binding_energy_from_the_valence_band_top_eV": 932.1, "binding_energy_shift_eV": -0.6, "initial_state_part_eV": -1.68, "screening_part_eV": 1.08, "counted_from": "the valence band's top", "reference_counted_from": "the Fermi level"}, "structure": {"cell": {"a": 3.216, "c": 11.351}, "sites": [["Cu", "2c", "1/3", "2/3", 0.25], ["Sc", "2a", 0, 0, 0], ["O", "4f", "1/3", "2/3", 0.0895]], "relaxed_in": "r²SCAN", "starting_structure": "a measured one from the Crystallography Open Database"}, "ground_state": {"method": "r²SCAN", "program": "our DFT code", "energy_above_hull_meV_per_atom": 12, "magnetic_order": "none"}, "run_times": {"this_property": ["Our DFT code, r²SCAN DFPT permittivity and Born charges with their ground state (8 atoms, 243 k-points, 400-point k-mesh for the field's response in a reduced basis): 59 s on 16 vCPUs (Intel Xeon).", "pydefect, image-charge correction: 1 s on 4 vCPUs (Intel Xeon).", "Its runs, timed or not, include those on its reference."]}}